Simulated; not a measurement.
{"formula": "Sb2Te", "space_group": "P-3m1", "property": "surface energy and work function", "of": {"face": "(0 0 0 1)", "terminations": ["Sb, with Sb at 1.52 Å and Sb at 3.85 Å beneath it as cut", "Te, with Sb at 1.69 Å beneath it as cut"]}, "method": {"name": "r²SCAN+rVV10 on a slab", "program": "dft", "known_error": "In our r²SCAN tests, work functions were 0.2 eV too low on average and up to 0.7 (37 faces of 16 crystals), and five elements' mean surface energies within 21% of measurement; compounds' are untested."}, "notes": ["The surface stress is rough: in our test on one face of a metal, it went from 0.8 to 1.9 N/m with the mesh and the thickness.", "Layers, chains or molecules can stay where the learned potential left them, with forces under the limit, so the outer atoms' moves are unsure.", "The cut breaks only long contacts, 18.6 Sb–Te (3.57 Å) per nm², for the two new faces together.", "The slab's two sides differ, so its energy and stress are their means, and any pair of numbers is in the order of the terminations.", "The slab is bare and stoichiometric. A learned potential (PET-OMat) chose its cut and starting positions, from which r²SCAN+rVV10 relaxed it, with its middle held. A reconstruction may have been missed, and no other thickness was tried.", "The values leave out spin–orbit coupling."], "caution": "The crystal's structure or ground state is in some doubt; see the notes after the results.", "structure": {"cell": {"a": 4.31, "c": 17.788}, "sites": [["Sb", "2c", 0, 0, 0.3489], ["Sb", "2d", "1/3", "2/3", 0.11], ["Sb", "2d", "1/3", "2/3", 0.4344], ["Te", "1a", 0, 0, 0], ["Te", "2d", "1/3", "2/3", 0.7948]], "relaxed_in": "r²SCAN+rVV10", "starting_structure": "a calculated one from the Materials Project", "slab": {"atoms": 9, "thickness_A": 17.8, "surface_cell": {"a": 4.31, "b": 4.31, "gamma": 120.0}}}, "values": {"mean_surface_energy_J_per_m2": 0.21, "work_function_eV": [4.41, 4.48], "mean_tensile_surface_stress_averaged_over_directions_N_per_m": 0.7, "outer_atoms_move_out_from_slab_middle_A": [{"Sb": 0.01}, {"Te": -0.01}]}, "ground_state": {"method": "r²SCAN+rVV10", "program": "dft", "energy_above_hull_meV_per_atom": 5, "magnetic_order": "none"}, "notes_on_the_results": {"notes": ["The remaining notes are on the crystal's structure and ground state.", "The ground state's bands, in r²SCAN+rVV10, touch or overlap only slightly, and that functional can close a real gap."]}, "run_times": {"this_property": ["The learned potential PET-OMat, first guess at the structure, which DFT may not use (9 atoms): 11 s on 4 vCPUs (AMD EPYC).", "The learned potential PET-OMat, screening and relaxations of candidate slabs, 3 runs (at most 128 atoms): from 45 s (1 face) to 3.6 min (14 faces) on 16 vCPUs, summing to 5.5 min.", "r²SCAN+rVV10 relaxation in a fixed cell, 4 runs (cell with vacuum): from 51 s (9 atoms, 81 k-points, 4 steps) to 17 min (54 atoms, 10 k-points, 6 steps) on 16 vCPUs, summing to 40 min.", "r²SCAN+rVV10 single point (9 atoms, 169 k-points, cell with vacuum): 31 s on 4 vCPUs (AMD EPYC).", "r²SCAN+rVV10 single point, 7 runs: from 18 s (9 atoms, 676 k-points) to 11 min (54 atoms, 21 k-points, cell with vacuum) on 16 vCPUs, summing to 19 min.", "Together these used 17 vCPU-hours.", "These runs were for 4 cuts of its faces together."]}}